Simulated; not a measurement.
{"series": "Guests in place of W at the (103)[010] symmetric tilt boundary of WSi2 (C11b)", "what_changes": "the guest", "about": "These values are gathered from the members' own records, and the series may have further members that aren't given here. A pair of members is compared in the methods that have both. The methods disagree on it if two put it in opposite orders, each by more than any stated margin, and it's otherwise too close to tell if one is within that margin. Signs are counted likewise. A percentage is null where the mean size is within the margin. Agreement between methods doesn't show that they're right.", "quantities": [{"quantity": "segregation energy, in eV: the guest's lowest form at the boundary less its lowest in the bulk, so negative where it's bound", "methods_and_checks": ["r²SCAN relaxations, from a learned potential's search, with the other methods as single points on those structures, scaled to their own lattices. They're at 0 K, with one guest in a small periodic cell. A guest is kept to its named sort of site, in the bulk too, though it may prefer another. In our tests on 6 cases in conducting compounds, twice the area moved the lowest segregation energy by 0.03 eV on average (3% of the mean size, and at most 0.05 eV), and the change in the work of separation by 0.02 eV on average (2% of the mean size, and at most 0.03 eV). Harder searches on other potentials found a form over 0.05 eV lower, in the bulk or at the boundary, in 1 of 20 random cases, and on the faces in 1 of 20. The wider cells were of NiAl, RuAl and TiN, the searches were in those, ZrN and TaN, and neither had a silicide or an antisite. The perfect crystal's energy, from which a segregation energy counts, is corrected to a cell of 432 sites, by a method's own change there, or else by that of r²SCAN (or RPBE, for RPBE+D4). In MoSi2 and WSi2 a defect's energy can converge slowly with the cell's size. So a weak binding's sign may differ at a lower coverage. Too few measurements could be compared to pass or fail our segregation energies in conducting compounds. Against the only one, a loosely measured free energy in NiAl, r²SCAN bound the guest too strongly, by 438% of the measured size."], "members": [{"member": "Al in place of W", "r²SCAN": -0.84, "PBEsol": -0.88, "RPBE": -0.9}, {"member": "Si in place of W", "r²SCAN": -1.36, "PBEsol": -1.36, "RPBE": -1.38}, {"member": "P in place of W", "r²SCAN": -1.5, "PBEsol": -1.42, "RPBE": -1.4}, {"member": "S in place of W", "r²SCAN": -1.24, "PBEsol": -1.19, "RPBE": -1.21}, {"member": "Cl in place of W", "r²SCAN": -1.29, "PBEsol": -1.24, "RPBE": -1.22}, {"member": "Ti in place of W", "r²SCAN": -0.37, "PBEsol": -0.27, "RPBE": -0.28}, {"member": "Cu in place of W", "r²SCAN": -0.84, "PBEsol": -0.78, "RPBE": -0.76}, {"member": "Mo in place of W", "r²SCAN": -0.03, "PBEsol": -0.03, "RPBE": -0.03}, {"member": "Ru in place of W", "r²SCAN": -0.39, "PBEsol": -0.44, "RPBE": -0.46}, {"member": "Ta in place of W", "r²SCAN": -0.1, "PBEsol": -0.09, "RPBE": -0.06}], "agreement": {"margin": 0.05, "all methods": {"on_each_member's_sign": {"agree": 9, "disagree": 0, "too_close_to_tell": 1}, "on_each_pair's_order": {"agree": 40, "disagree": 0, "too_close_to_tell": 5}}, "PBEsol against r²SCAN": {"on_each_member's_sign": {"agree": 9, "disagree": 0, "too_close_to_tell": 1}, "on_each_pair's_order": {"agree": 42, "disagree": 0, "too_close_to_tell": 3}, "mean_difference": 0.026, "mean_absolute_difference_as_percent_of_the_mean_size": 5.5, "mean_absolute_difference_in_changes_between_members_as_percent_of_their_mean_size": 9.2}, "RPBE against r²SCAN": {"on_each_member's_sign": {"agree": 9, "disagree": 0, "too_close_to_tell": 1}, "on_each_pair's_order": {"agree": 40, "disagree": 0, "too_close_to_tell": 5}, "mean_difference": 0.026, "mean_absolute_difference_as_percent_of_the_mean_size": 7.0, "mean_absolute_difference_in_changes_between_members_as_percent_of_their_mean_size": 11.3}}}, {"quantity": "change in the ideal work of separation, in eV for each guest, when the boundary is parted into two free faces, with the guest in its lowest form on or just under either face", "methods_and_checks": ["r²SCAN relaxations, from a learned potential's search, with the other methods as single points on those structures, scaled to their own lattices. They're at 0 K, with one guest in a small periodic cell. A guest is kept to its named sort of site, in the bulk too, though it may prefer another. In our tests on 6 cases in conducting compounds, twice the area moved the lowest segregation energy by 0.03 eV on average (3% of the mean size, and at most 0.05 eV), and the change in the work of separation by 0.02 eV on average (2% of the mean size, and at most 0.03 eV). Harder searches on other potentials found a form over 0.05 eV lower, in the bulk or at the boundary, in 1 of 20 random cases, and on the faces in 1 of 20. The wider cells were of NiAl, RuAl and TiN, the searches were in those, ZrN and TaN, and neither had a silicide or an antisite. Too few measurements could be compared to pass or fail our changes to cohesion in conducting compounds. r²SCAN had the right sign for 0 of 2 guests that mechanical tests find to strengthen NiAl's boundaries, or for 2 of 2 with the guest left where the cut finds it. No other compound was checked."], "members": [{"member": "Al in place of W", "r²SCAN": -2.64, "PBEsol": -2.43, "RPBE": -2.26}, {"member": "Si in place of W", "r²SCAN": -3.58, "PBEsol": -2.94, "RPBE": -3.08}, {"member": "P in place of W", "r²SCAN": -4.95, "PBEsol": -4.25, "RPBE": -4.39}, {"member": "S in place of W", "r²SCAN": -5.75, "PBEsol": -5.12, "RPBE": -5.24}, {"member": "Cl in place of W", "note": "A form on the faces that relaxed about 0.4 eV lower isn't counted, since in it the guest and another defect lie apart.", "r²SCAN": -6.16, "PBEsol": -5.44, "RPBE": -5.77}, {"member": "Ti in place of W", "r²SCAN": -0.71, "PBEsol": -0.67, "RPBE": -0.65}, {"member": "Cu in place of W", "r²SCAN": -2.38, "PBEsol": -2.21, "RPBE": -2.13}, {"member": "Mo in place of W", "r²SCAN": -0.19, "PBEsol": -0.17, "RPBE": -0.18}, {"member": "Ru in place of W", "r²SCAN": -1.67, "PBEsol": -1.48, "RPBE": -1.43}, {"member": "Ta in place of W", "r²SCAN": -0.26, "PBEsol": -0.24, "RPBE": -0.24}], "agreement": {"margin": 0.05, "all methods": {"on_each_member's_sign": {"agree": 10, "disagree": 0}, "on_each_pair's_order": {"agree": 45, "disagree": 0}}, "PBEsol against r²SCAN": {"on_each_member's_sign": {"agree": 10, "disagree": 0}, "on_each_pair's_order": {"agree": 45, "disagree": 0}, "mean_difference": 0.334, "mean_absolute_difference_as_percent_of_the_mean_size": 11.8, "mean_absolute_difference_in_changes_between_members_as_percent_of_their_mean_size": 13.0}, "RPBE against r²SCAN": {"on_each_member's_sign": {"agree": 10, "disagree": 0}, "on_each_pair's_order": {"agree": 45, "disagree": 0}, "mean_difference": 0.292, "mean_absolute_difference_as_percent_of_the_mean_size": 10.3, "mean_absolute_difference_in_changes_between_members_as_percent_of_their_mean_size": 9.4}}}]}